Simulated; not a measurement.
{"formula": "Y6Ni2N", "space_group": "P2_1/c", "property": "relaxed structure and formation energy", "method": {"name": "r²SCAN", "program": "dft", "known_error": "On alloys and other crystals with few anions or none in our tests, it missed measured formation enthalpies by 0.05 eV per atom and volumes by 1.5% on average. Its competing phases and elements may have used any of our builds. Put on one zero, their energies agreed within 0.13 meV per atom in nine of ten, but about one magnetic run in fifty ended in another state."}, "notes": ["A learned potential took the relaxation's first steps, and DFT finished it. No distortion of lower symmetry was looked for, except any that an order of spins or orbitals brings, so the crystal may be unstable against one.", "The hull is built from a list of measured and predicted phases of these elements, in the same method. Most of those were relaxed by a learned potential and then loosely by DFT, which in a few left the potential's cell as it was.", "In our tests the cohesive energies of 22 transition metals missed by 0.4 eV per atom on average, and a compound carries its elements' errors in proportion.", "The states at the Fermi level are averaged over about 0.1 eV.", "A label such as Y1 counts that element's sites, in the structure's order.", "Our list of phases has no other structure of this formula, so none was compared."], "values": {"formation_energy_eV_per_atom": -0.586, "energy_above_hull_meV_per_atom": 28, "cohesive_energy_eV_per_atom": 4.9, "band_gap_eV": 0.0, "states_at_fermi_level_per_eV_per_atom": 0.98, "unenhanced_sommerfeld_coefficient_mJ_per_K2_per_mol_of_atoms": 2.32, "density_g_per_cm3": 5.31, "volume_Å3_per_atom": 23.09, "magnetic_order": "none", "dimensions_of_bonding": 3, "is_polar": false, "nearest_neighbours_Å": {"Y–N": 2.4, "Y–Ni": 2.72}, "neighbours": {"Y1": "1 N at 2.42 Å, 2 Ni at 2.73 and 2.78 Å and 10 Y at 3.35 to 3.76 Å", "Y2": "1 N at 2.45 Å, 3 Ni (1 at 2.81, 1 at 2.90 and 1 at 3.50 Å) and 8 Y at 3.40 to 3.59 Å", "Y3": "1 N at 2.40 Å, 3 Ni (1 at 2.72, 1 at 2.98 and 1 at 3.28 Å) and 10 Y at 3.35 to 3.73 Å", "Ni": "8 Y at 2.72 to 3.50 Å", "N": "6 Y (2 at 2.40, 2 at 2.42 and 2 at 2.45 Å) [NY₆ octahedron]"}, "lowest_mixture_of_other_formulas": [{"formula": "Y3Ni", "space_group": "Pnma", "share_of_atoms": 0.667, "formation_energy_eV_per_atom": -0.206, "structure_is_from": "the Materials Project"}, {"formula": "YN", "space_group": "Fm-3m", "share_of_atoms": 0.222, "formation_energy_eV_per_atom": -1.959, "structure_is_from": "the Materials Project"}, {"formula": "YNi", "space_group": "Pnma", "share_of_atoms": 0.111, "formation_energy_eV_per_atom": -0.374, "structure_is_from": "the Materials Project"}], "energy_above_that_mixture_meV_per_atom": 28}, "structure": {"cell": {"a": 6.377, "b": 6.8, "c": 11.407, "beta": 122.84}, "sites": [["Y", "4e", 0.1145, 0.0411, 0.2388], ["Y", "4e", 0.2441, 0.6955, 0.0654], ["Y", "4e", 0.3688, 0.1811, 0.0608], ["Ni", "4e", 0.2966, 0.0888, 0.7587], ["N", "2a", 0, 0, 0]], "relaxed_in": "r²SCAN", "before_relaxation": {"source": "a calculated one from the Alexandria database", "space_group": "P2_1/c", "cell": {"a": 6.369, "b": 6.869, "c": 11.365, "beta": 122.99}, "sites": [["Y", "4e", 0.1159, 0.0377, 0.2403], ["Y", "4e", 0.2391, 0.6935, 0.0627], ["Y", "4e", 0.3709, 0.1791, 0.061], ["Ni", "4e", 0.2962, 0.0927, 0.7544], ["N", "2a", 0, 0, 0]]}}, "notes_on_the_results": {"notes": ["The formation energy is relative to hcp Y (ferromagnetic in r²SCAN, unlike the real metal; the moments lower that metal by about 40 meV per Y atom), ferromagnetic fcc Ni and N₂ molecules.", "The relaxed crystal is itself among the listed phases, one from Alexandria.", "No lower state came from starting with parallel or opposed spins. The first, coarse run had moments, which died in the relaxation."]}, "run_times": {"relaxation_and_ground_state": ["The learned potential PET-OMat, first guess at the structure, which DFT may not use (18 atoms): 9 s on 4 vCPUs (AMD EPYC).", "r²SCAN single point (18 atoms, 24 k-points, spin-polarised): 70 s on 4 vCPUs (AMD EPYC).", "r²SCAN single point, 13 runs (18 atoms): from 11 s (96 k-points, light settings) to 2.0 min (96 k-points, spin-polarised, light settings) on 16 vCPUs (AMD EPYC), summing to 12 min.", "r²SCAN relaxation, 2 runs (18 atoms, 96 k-points, spin-polarised): 85 s (6 steps) and 1.9 min (7 steps) on 16 vCPUs (AMD EPYC).", "r²SCAN single point with band energies (18 atoms, 96 k-points, bands at 180 k-points): 30 s on 16 vCPUs (AMD EPYC).", "Together these used 4.2 vCPU-hours."]}}